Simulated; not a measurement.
{"formula": "BaSr2RhIn", "space_group": "P4/mmm", "property": "optical response and colour of a metal", "method": {"name": "r²SCAN", "program": "dft", "known_error": "In our tests on 21 metals, its reflectance near 633 nm missed the measured one by 4 percentage points in the median, but by 19 to 28 in copper, TiN and AuAl₂, and in an earlier test by 38 in VN."}, "notes": ["The spectrum is that of independent particles, without local fields or spin–orbit coupling. The free electrons' damping isn't calculated, but taken as 0.1 eV. The transitions between bands are smeared by 0.1 eV, and their lifetimes, which would smooth peaks and dips, are left out.", "A reflectance is a flat surface's at normal incidence, and the colour is that of its mirror reflection in daylight. They and ε are means over polarisations. The film is free-standing and has that mean ε, and the sunlight is AM1.5G. The sphere is far smaller than the wavelength, and a value for a range is a mean over photon energy. The dip is the lowest clear local minimum from 390 to 750 nm, and its place is only rough.", "These are the figures of the magnetic order that is given, and can change much with that order. The plasma energy and colour can be far off if the moments are false.", "The lowest plasmon is taken as the first energy at which ε₁ rises through zero with an ε₂ under 2, or under 5 if that zero is sharp. The strongest peak of energy loss can lie far higher. Over 8 eV ε₁ often grazes zero, so the plasmon can be many eV wide, and another zero could have counted. Its energy hasn't been tested against measurement."], "caution": "The crystal's structure or ground state is in some doubt; see the notes after the results.", "structure": {"cell": {"a": 5.75, "c": 5.429}, "sites": [["Ba", "1a", 0, 0, 0], ["Sr", "2e", 0, 0.5, 0.5], ["Rh", "1d", 0.5, 0.5, 0.5], ["In", "1c", 0.5, 0.5, 0]], "relaxed_in": "r²SCAN", "starting_structure": "a calculated one from the Alexandria database"}, "values": {"unscreened_plasma_energy_of_free_electrons_eV": 3.06, "least_unscreened_plasma_energy_over_polarisations_eV": 2.58, "polarisation_of_plasmon_and_onset": "along c", "lowest_plasmon_eV": 8.47, "interband_onset_eV": null, "reflectance_percent": {"450 nm": 35, "550 nm": 40, "633 nm": 45, "650 nm": 46}, "permittivity_at_633_nm": {"ε1": -1.1, "ε2": 10}, "dip_in_reflectance": {"wavelength_nm": 440, "reflectance_percent": 35}, "interband_ε2": {"0.5 eV": 26, "0.75 eV": 21, "1 eV": 16, "1.25 eV": 14, "1.5 eV": 13, "2 eV": 10, "3 eV": 8.3, "5 eV": 4.1}, "plasmonic_quality_−ε1/ε2_at_633_nm": 0.11, "colour_CIELAB": {"L*": 71, "a*": 1, "b*": 6, "C*": 6}, "sunlight_absorbed_by_an_opaque_piece_percent": 52, "daylight_through_a_10_nm_film_percent": 44, "width_of_hyperbolic_range_eV": 0.0, "absorption_of_a_small_sphere_in_water_um2_per_um3": {"400 to 700 nm": 26, "700 to 1350 nm": 9.5}, "mean_interband_ε2_from_800_to_2500_nm": 17}, "ground_state": {"method": "r²SCAN", "program": "dft", "energy_above_hull_meV_per_atom": 97, "magnetic_order": "ferromagnetic"}, "notes_on_the_results": {"notes": ["The free electrons' plasma energy is 3.06 eV (2.6 across c and 3.8 along c). The plasmon is given for light polarised along c, where the crystal conducts best. That polarisation's ε₁ first rises through zero at 2.73 eV, but with an ε₂ of 7.5 that is too damped to count as a plasmon. The lowest zero that is sharp, or has little loss, is the plasmon at 8.47 eV.", "For light polarised along c, the ε₂ of the transitions between bands is already over 1 at 0.3 eV, the lowest energy that is looked at, so no onset is given. A clear window, in which it stays under 1 just above the plasmon, is looked for only where the plasmon lies under 5 eV.", "At 633 nm, depending on the polarisation, it reflects 43% across c and 51% along c, a contrast of 8 points.", "The absorption of a small sphere of it in water has no strong, clear peak between 0.5 and 5 eV, but rises to 93 μm² per μm³ by 5 eV. The sphere's plasmon needs ε₁ near −3.5 and a small ε₂.", "From 1.09 eV to 1.75 eV, ε₁ is negative for one polarisation and positive for another, and that is the widest of several such stretches. But to count as hyperbolic it has to be larger in size than ε₂ in both, and no such range is 0.05 eV wide. Within that stretch it comes nearest at 1.52 eV, where ε is 1.6 + 13i across c and −2.7 + 14i along c.", "The remaining notes are on the crystal's structure and ground state.", "DFT often gives a metal weak moments that the real one lacks, so this one's may not be real."]}, "run_times": {"this_property": ["r²SCAN single point with independent-particle optics (5 atoms, 490 k-points, 245-point k-mesh for the optics, 99 bands, k·p interpolation between the k-points, spin-polarised): 2.8 min on 4 vCPUs (Intel Xeon)."]}}